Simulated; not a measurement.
{"title": "The resistivity that dilute O adds to HfSi", "method": "Plane-wave PAW DFT in our DFT code, at 570 eV with a Fermi–Dirac smearing of 0.1 eV. In a small cell of 64 sites, r²SCAN relaxed each defect from one or more shaken starts with no symmetry, and the lowest end was searched for lower electronic and magnetic states in each functional but LAK, which is run without spin, and only where r²SCAN finds no moment. A moment that gains under 0.01 eV is dropped. That form, and up to two within 0.2 eV of it, were then relaxed with their symmetry held in a large cell of 192 sites at the crystal's own lattice, which chose between them. The resistivity is that of a lone defect in the infinite metal, to all orders in the large cell's self-consistent potential (on 3×3×3 k-points), and is averaged over its equivalent sites and orientations. One at.% is one defect for each 100 of the crystal's atoms. PBEsol, RPBE and LAK take the same structure, scaled to their own volume of the crystal. It's the cold, dilute limit, with no phonons, clusters or Kondo effect, and with no spin–orbit coupling unless that is named.", "our tests": "In our r²SCAN tests on about ten symmetric defects in six good metals, a denser mesh or a smearing of 0.04 eV changed the resistivity by at most 2%, and a cell of half the size by at most 4% (or 5% for one very weak scatterer). On 28 impurities' places, about twice as many fresh starts of the same kinds found nothing lower by more than about 0.01 eV, but other kinds of start often did. The functionals' spread is no bound on the error. Every guest between the sites also had a separate search, which began with it in a host atom's place. That found a lower form for about one in twelve, all in compounds, and their records give that form or tell of it. About half of all the guests between the sites also had a wider search in VASP, which led to a form lower than ours for about 4% of them, so some of the rest probably have one too. Where H, B, C, N, O, F, P, S, Cl or Ar stands for a host atom, it was also searched from farther off that site. That found a lower form or pair at about one site in five, as their records say. Other guests had that search only in a few roomy hosts. About 600 of the searched sites also had a wider search in VASP, which led to a still lower form or pair at about 4% of them, so some of the rest probably have one too.", "lab check": "This method passed its lab check on elemental metals. The main method differed from the measured residual resistivities of 67 solutes and vacancies, in 12 elemental metals, by 30% on average, where our limit for passing is 35%. The 6 vacancies were off by a factor of 1.6 on average (5 too high), and the 12 solutes in cobalt by a factor of 1.6 on average (11 too low). The worst was a magnetic solute, too low by a factor of 4.9 in r²SCAN, but within a quarter in three other functionals. The main method differed from 6 less certain values, among them Ru's only two, by a factor of 2.3 on average. We found no measurement for Rh, Ir or a compound.", "host": {"formula": "HfSi", "structure": "FeB type", "space group": "Pnma (62)", "a, b and c in r²SCAN, Å": [6.869, 3.771, 5.227]}, "defects": [{"defect": "O between the sites", "the added resistivity in the dilute limit, in µΩ·cm per at.%, as a mean over directions": {"r²SCAN": 32.6, "PBEsol": 32.6, "RPBE": 33.0, "LAK": 32.7}, "the methods' range, as % of their mean": 1, "that resistivity along each axis, in r²SCAN": {"a": 34.0, "b": 28.7, "c": 35.1}, "that resistivity from the small cell, in r²SCAN": {"relaxed": 32.1, "relaxed, with spin–orbit coupling": 47.2}, "the relaxed defect, in r²SCAN": {"nearest atoms' distances from it, Å (and those of their sites in the perfect crystal)": ["1 Si at 1.71 (1.51)", "1 Hf at 2.09 (2.01)", "1 Hf at 2.11 (2.00)"], "largest move of a host atom, Å": 0.2, "swelling of the crystal at a fixed number of sites, Å³, from the stress": 10.8, "Bader charge, e": -1.61, "host atoms' median Bader charges, e": {"Hf": 1.38, "Si": -1.38}}, "search": {"starts": 10, "of which ended in this form": 2, "next lowest ends, in r²SCAN": [{"eV higher, in the large cell": 0.05, "nearest atoms": {"Hf": 4, "Si": 2}, "shortest distance, Å": 2.1}, {"eV higher, in the small cell": 0.25, "nearest atoms": {"Si": 1, "Hf": 1}, "shortest distance, Å": 1.68}, {"eV higher, in the small cell": 0.51, "nearest atoms": {"Si": 1}, "shortest distance, Å": 1.67}]}, "doubts": ["Some of these results are doubtful; see the notes after them."], "notes_on_the_results": {"doubts": ["Defects add very much in this crystal, as they do in semimetals. The value is only the slope at vanishing concentration, with the pure, cold crystal's Fermi level. A whole at.% would shift and blur the bands, and may add far less, as it may at room temperature.", "Spin–orbit coupling, which these values lack, raises the small cell's by 47%."]}}, {"defect": "O bound to a vacancy on the Hf site", "the added resistivity in the dilute limit, in µΩ·cm per at.%, as a mean over directions": {"r²SCAN": 116.0, "PBEsol": 110.0, "RPBE": 115.0, "LAK": 120.0}, "the methods' range, as % of their mean": 9, "that resistivity along each axis, in r²SCAN": {"a": 120.0, "b": 105.0, "c": 124.0}, "that resistivity from the small cell, in r²SCAN": {"relaxed": 116.0, "with the host's atoms left on their sites": 127.0, "relaxed, with spin–orbit coupling": 169.0}, "the relaxed defect, in r²SCAN": {"nearest atoms' distances from it, Å (and those of their sites in the perfect crystal)": ["1 Si at 1.74 (1.78)", "1 Hf at 2.11 (2.10)", "1 Hf at 2.18 (2.16)"], "largest move of a host atom, Å": 0.19, "distance from the site's middle, Å": 1.79, "swelling of the crystal at a fixed number of sites, Å³, from the stress": 2.8, "Bader charge, e": -1.52, "host atoms' median Bader charges, e": {"Hf": 1.38, "Si": -1.38}}, "search": {"starts": 7, "of which ended in this form": 3, "next lowest ends, in r²SCAN": [{"eV higher, in the large cell": 0.1, "nearest atoms": {"Si": 1, "Hf": 2}, "shortest distance, Å": 1.75}, {"eV higher, in the small cell": 0.6, "nearest atoms": {"Si": 1}, "shortest distance, Å": 1.69}, {"eV higher, in the small cell": 0.84, "nearest atoms": {"Si": 2}, "shortest distance, Å": 1.75}]}, "doubts": ["Some of these results are doubtful; see the notes after them."], "notes_on_the_results": {"doubts": ["Defects add very much in this crystal, as they do in semimetals. The value is only the slope at vanishing concentration, with the pure, cold crystal's Fermi level. A whole at.% would shift and blur the bands, and may add far less, as it may at room temperature.", "Spin–orbit coupling, which these values lack, raises the small cell's by 46%."]}}, {"defect": "O bound to a vacancy on the Si site", "the added resistivity in the dilute limit, in µΩ·cm per at.%, as a mean over directions": {"r²SCAN": 39.5, "PBEsol": 38.6, "RPBE": 40.8, "LAK": 43.2}, "the methods' range, as % of their mean": 11, "that resistivity along each axis, in r²SCAN": {"a": 44.7, "b": 34.7, "c": 39.2}, "that resistivity from the small cell, in r²SCAN": {"relaxed": 41.0, "with the host's atoms left on their sites": 40.5, "relaxed, with spin–orbit coupling": 57.5}, "the relaxed defect, in r²SCAN": {"nearest atoms' distances from it, Å (and those of their sites in the perfect crystal)": ["1 Hf at 2.01 (1.84)", "2 Hf at 2.33 (2.53)"], "largest move of a host atom, Å": 0.19, "distance from the site's middle, Å": 0.88, "swelling of the crystal at a fixed number of sites, Å³, from the stress": -2.7, "Bader charge, e": -1.38, "host atoms' median Bader charges, e": {"Hf": 1.38, "Si": -1.38}}, "search": {"starts": 7, "of which ended in this form": 7}, "doubts": ["Some of these results are doubtful; see the notes after them."], "notes_on_the_results": {"doubts": ["Defects add very much in this crystal, as they do in semimetals. The value is only the slope at vanishing concentration, with the pure, cold crystal's Fermi level. A whole at.% would shift and blur the bands, and may add far less, as it may at room temperature.", "Spin–orbit coupling, which these values lack, raises the small cell's by 40%."]}}], "where it sits": {"about": "Each place's energy over the lowest one's, in eV, with any host atom that it replaces returned to the crystal. Vibrations are left out, and this doesn't say how much dissolves. The energies depend on the host's chemical potentials, and are given at the two outer bounds, where one of its own point defects costs nothing. A compound that forms a second phase first can stop an eV or more short of either. A functional is left out if those defects lack it, or if in it they would form by themselves. A place that is lowest at both bounds is lowest at any composition, and otherwise these don't settle it.", "at the bound that is rich in Hf": {"between the sites": {"r²SCAN": 2.61, "PBEsol": 2.59, "RPBE": 2.38}, "bound to a vacancy on the Hf site": {"r²SCAN": 6.26, "PBEsol": 6.34, "RPBE": 5.51}, "bound to a vacancy on the Si site": {"r²SCAN": 0.0, "PBEsol": 0.0, "RPBE": 0.0}}, "at the bound that is rich in Si": {"between the sites": {"r²SCAN": 0.27, "PBEsol": 0.03, "RPBE": 0.26}, "bound to a vacancy on the Hf site": {"r²SCAN": 0.0, "PBEsol": 0.0, "RPBE": 0.0}, "bound to a vacancy on the Si site": {"r²SCAN": 1.59, "PBEsol": 1.23, "RPBE": 1.26}}, "halfway between those": {"between the sites": {"r²SCAN": 0.64, "PBEsol": 0.69, "RPBE": 0.69}, "bound to a vacancy on the Hf site": {"r²SCAN": 2.34, "PBEsol": 2.56, "RPBE": 2.12}, "bound to a vacancy on the Si site": {"r²SCAN": 0.0, "PBEsol": 0.0, "RPBE": 0.0}}}, "series": ["The resistivity of O between the sites in conductors for wiring (those whose own defects typically add over 60 µΩ·cm per at.%)", "The resistivity of foreign atoms between the sites of HfSi", "The resistivity of O in place of an atom in conductors for wiring (those whose own defects typically add over 60 µΩ·cm per at.%)", "The resistivity of foreign atoms on the Hf site of HfSi", "The resistivity of foreign atoms on the Si site of HfSi"], "structures, in r²SCAN": {"crystal": {"primitive vectors, Å": [[0.0, 3.7706, 0.0], [0.0, 0.0, 5.2267], [6.869, 0.0, 0.0]], "atoms, Å": ["Hf 1.2055 0.9426 1.956", "Hf 5.6635 2.828 3.2708", "Hf 2.229 2.828 4.5693", "Hf 4.64 0.9426 0.6574", "Si 0.2951 0.9426 4.4999", "Si 6.5739 2.828 0.7268", "Si 3.1394 2.828 1.8866", "Si 3.7296 0.9426 3.3401"], "supercell, in primitive vectors": [[-3, 2, 0], [3, 2, 0], [0, -2, -2]]}, "O between the sites": {"place in the crystal, Å": [6.248, 1.718, 1.698], "nearest atoms, from there": ["O 0 0 0", "Si 0.378 1.258 -1.09", "Hf -0.629 1.147 1.629", "Hf 1.916 -0.838 0.282", "Hf -1.675 -0.809 -1.054", "Si 0.95 -0.79 -2.515", "Si 0.323 -2.709 -0.963", "Si 0.924 -0.796 2.838", "Si -2.556 -0.802 1.649", "Hf -0.609 -2.725 1.6", "Si -3.104 1.122 0.193", "Hf 1.848 3.049 0.24", "Hf -1.61 3.031 -1.051", "Hf 2.828 1.116 -2.347", "Hf -0.575 1.112 -3.637", "Si 3.761 1.116 0.202", "Si 0.94 3.078 -2.494", "Si -3.128 -2.687 0.194", "Hf 2.847 1.107 2.868", "Si 0.924 3.007 2.797", "Si -2.544 3.028 1.641", "Si 0.327 1.118 4.275", "Si -2.531 -0.778 -3.608", "Hf -1.603 -0.778 4.189", "Hf 2.86 -2.67 -2.34", "Hf -0.596 -2.664 -3.655", "Si 3.804 -2.707 0.192"]}, "O bound to a vacancy on the Hf site": {"place in the crystal, Å": [1.206, 0.943, 1.956], "nearest atoms, from there": ["O -1.706 0.518 -0.109", "Si -1.324 1.823 -1.199", "Si 1.822 1.821 -0.05", "Si 1.85 -1.821 -0.048", "Si -1.411 -1.907 -1.286", "Si -0.873 0.002 2.617", "Si 2.498 0.006 1.388", "Si -0.849 -0.026 -2.77", "Hf -2.404 -1.847 1.308", "Hf -2.445 1.865 1.344", "Hf 1.023 -1.885 2.626", "Hf 1.026 1.892 -2.628", "Hf 1.03 1.886 2.639", "Hf 1.041 -1.901 -2.63", "Hf 3.444 0.001 -1.3", "Hf -3.458 -0.002 -1.293", "Hf 0.013 -3.772 -0.007", "Hf 0.016 3.803 -0.017", "Si 2.531 -0.001 -3.842", "Si -0.913 -3.75 2.528", "Si -0.909 3.756 2.528", "Si -4.418 -0.015 1.408", "Si -1.498 -1.876 4.026", "Si -1.497 1.881 4.033", "Si 2.522 3.748 1.356", "Si 2.525 -3.746 1.359"]}, "O bound to a vacancy on the Si site": {"place in the crystal, Å": [0.295, 0.943, 4.5], "nearest atoms, from there": ["O 0.147 0 -0.869", "Si -0.588 -1.829 1.459", "Si -0.588 1.829 1.459", "Hf -1.381 -1.735 -1.197", "Hf -1.381 1.735 -1.197", "Hf 1.833 1.768 0.035", "Hf 1.833 -1.768 0.035", "Hf 0.99 0 -2.69", "Hf 0.898 0 2.722", "Hf -2.562 0 1.431", "Si -3.41 0 -1.124", "Si 3.468 0 -1.199", "Si -0.018 3.727 0.018", "Si -0.018 -3.727 0.018", "Si 2.821 -1.886 2.592", "Si 2.821 1.886 2.592", "Si -0.582 -1.874 -3.796", "Si -0.582 1.874 -3.796", "Si 2.867 1.889 -2.636", "Si 2.867 -1.889 -2.636", "Hf 4.311 0 1.364", "Hf -2.523 0 -3.861", "Hf 0.909 3.75 -2.548", "Hf 0.909 -3.75 -2.548", "Hf -1.517 -1.891 4.02", "Hf -1.517 1.891 4.02"]}}, "run_times": ["r²SCAN relaxation of the perfect crystal in our DFT code (8 atoms): 45 s on 8 vCPUs (AMD EPYC).", "r²SCAN relaxations from several starts, without symmetry, in our DFT code, 3 runs (64 to 65 atoms): 2,024 to 5,535 s each on 16 vCPUs (AMD EPYC, Intel Xeon 6975P-C, Intel Xeon Platinum 8488C).", "r²SCAN relaxation in our DFT code, in which at least one calculation stopped for want of memory, 5 runs: 143 to 1,060 s each on 16 vCPUs (AMD EPYC, Intel Xeon).", "r²SCAN relaxation in our DFT code, 5 runs (192 to 193 atoms): 31 to 52 s each on one H100.", "r²SCAN search for lower electronic states in our DFT code, in which at least one calculation stopped for want of memory, 2 runs: 389 to 488 s each on 16 vCPUs (AMD EPYC, Intel Xeon).", "r²SCAN search for lower electronic states in our DFT code, 2 runs (64 to 65 atoms): 41 to 43 s each on one H100.", "PBEsol stresses of the perfect crystal, for its volume, in our DFT code (8 atoms): 83 s on 8 vCPUs (AMD EPYC).", "PBEsol search for lower electronic states in our DFT code, in which at least one calculation stopped for want of memory, 3 runs: 144 to 413 s each on 16 vCPUs (AMD EPYC, AMD EPYC 9R45).", "PBEsol search for lower electronic states in our DFT code, 3 runs (64 to 65 atoms): 20 to 23 s each on one H100.", "RPBE stresses of the perfect crystal, for its volume, in our DFT code (8 atoms): 84 s on 8 vCPUs (AMD EPYC).", "RPBE search for lower electronic states in our DFT code, in which at least one calculation stopped for want of memory, 2 runs: 181 to 293 s each on 16 vCPUs (AMD EPYC, Intel Xeon).", "RPBE search for lower electronic states in our DFT code, 2 runs (64 to 65 atoms): 27 to 36 s each on one H100.", "r²SCAN residual resistivity in our DFT code, in which at least one calculation stopped for want of memory, 3 runs: 115 to 644 s each on 16 vCPUs (Intel Xeon, Intel Xeon 6975P-C).", "r²SCAN residual resistivity in our DFT code, 3 runs (192 to 193 atoms): 38 to 44 s each on one H100.", "PBEsol residual resistivity in our DFT code, in which at least one calculation stopped for want of memory, 2 runs: 131 to 186 s each on 16 vCPUs (AMD EPYC 9755, Intel Xeon 6975P-C).", "PBEsol residual resistivity in our DFT code, 2 runs (192 to 193 atoms): 35 s each on one H100.", "RPBE residual resistivity in our DFT code, in which at least one calculation stopped for want of memory, 3 runs: 158 to 382 s each on 16 vCPUs (AMD EPYC 9755, Intel Xeon).", "RPBE residual resistivity in our DFT code, 3 runs (192 to 193 atoms): 31 to 41 s each on one H100.", "LAK stresses of the perfect crystal, for its volume, in our DFT code (8 atoms): 76 s on 8 vCPUs (AMD EPYC).", "LAK residual resistivity in our DFT code, in which at least one calculation stopped for want of memory, 3 runs: 99 to 193 s each on 16 vCPUs (Intel Xeon, Intel Xeon 6975P-C).", "LAK residual resistivity in our DFT code, 3 runs (192 to 193 atoms): 38 to 55 s each on one H100.", "r²SCAN residual resistivity in our DFT code, 5 runs (64 to 65 atoms): 201 to 665 s each on 16 vCPUs (AMD EPYC, Intel Xeon 6975P-C).", "r²SCAN+SOC residual resistivity in our DFT code, in which at least one calculation stopped for want of memory, 3 runs: 2 to 128 s each on 16 vCPUs (AMD EPYC, AMD EPYC 9R45).", "r²SCAN+SOC residual resistivity in our DFT code, 3 runs (64 to 65 atoms): 78 to 116 s each on one H100.", "r²SCAN single point on the perfect supercell in our DFT code, 2 runs (64 to 192 atoms): 42 to 104 s each on 16 vCPUs (AMD EPYC).", "PBEsol single point on the perfect supercell in our DFT code (192 atoms): 93 s on 16 vCPUs (AMD EPYC).", "RPBE single point on the perfect supercell in our DFT code (192 atoms): 155 s on 16 vCPUs (Intel Xeon).", "r²SCAN stresses of the perfect crystal, for its volume, in our DFT code (8 atoms): 82 s on 8 vCPUs (Intel Xeon).", "r²SCAN search for lower electronic states in our DFT code (64 atoms): 1,218 s on 16 vCPUs (Intel Xeon).", "RPBE search for lower electronic states in our DFT code (64 atoms): 250 s on 16 vCPUs (AMD EPYC 9R45).", "PBEsol residual resistivity in our DFT code (192 atoms): 687 s on 16 vCPUs (AMD EPYC)."]}